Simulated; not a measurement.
{"material": "amorphous Si₅₈N₃₀H₁₂ at 2.165 g/cm³", "nominal_atomic_percent": {"H": 12.0, "N": 30.0, "Si": 58.0}, "how_its_cells_were_made": "Learned potentials (NEPs) cooled 6 melts of about 110 atoms (starting temperature 3400 to 3900 K) at 7.4 to 140 K/ps, at the stated density. Of several coolings of each, the amorphous one of lowest energy was annealed by the learned potential PET-MAD. The amorphous ones were 6 from NEP89. VASP, in r²SCAN+rVV10 without spin, then relaxed each glass's atoms at 0 K. Springs hindered gas molecules from forming while it was hot. The density is an input. So fast a quench leaves far more dangling bonds than a real film has, and the composition may really crystallise or unmix.", "cell": "Number 2 of 6. One cell's values scatter about the glass's.", "atoms_in_the_cell": {"H": 13, "N": 33, "Si": 63}, "structure": {"method": "A learned potential's quench, last relaxed in r²SCAN+rVV10 by our DFT code.", "cubic_cell_side_angstrom": 11.985, "positions_angstrom": {"H": [[8.12, 10.1, 10.66], [9.99, 0.17, 10.39], [2.03, 8.73, 2.93], [4.27, 9.74, 1.54], [6.34, 2.33, 0.35], [8.6, 7.27, 11.81], [10.1, 9.83, 10.88], [3.91, 2.69, 0.61], [3.73, 10.41, 11.22], [2.6, 7.93, 11.11], [4.35, 7.47, 10.34], [6.05, 5.42, 0.61], [5.49, 5.05, 2.07]], "N": [[1.28, 6.31, 0.93], [0.62, 10.19, 10.31], [4.15, 10.72, 7.26], [0.68, 1.96, 8.66], [3.48, 3.37, 5.0], [1.4, 3.45, 0.51], [11.41, 7.68, 11.41], [6.22, 5.47, 11.6], [8.88, 6.47, 11.26], [7.59, 4.89, 9.36], [4.56, 1.49, 8.23], [11.85, 4.78, 2.64], [1.22, 0.78, 11.38], [10.03, 0.53, 2.84], [3.19, 7.97, 11.95], [3.45, 5.09, 11.59], [2.41, 11.9, 9.05], [0.73, 1.25, 2.1], [4.51, 6.72, 9.67], [7.24, 1.96, 9.87], [8.48, 3.69, 11.56], [8.57, 1.03, 0.46], [2.86, 2.55, 10.23], [11.0, 4.91, 0.03], [6.62, 3.15, 7.42], [1.75, 10.32, 0.91], [11.22, 11.47, 0.6], [9.41, 3.22, 2.01], [2.48, 1.1, 6.53], [0.06, 10.58, 3.17], [10.94, 2.16, 11.97], [2.81, 3.61, 7.7], [5.08, 3.94, 9.56]], "Si": [[10.42, 6.28, 8.48], [7.48, 0.61, 8.72], [5.99, 1.54, 7.2], [10.56, 6.24, 10.94], [11.89, 3.34, 5.89], [9.98, 2.01, 5.91], [7.46, 1.33, 4.07], [1.75, 2.03, 3.24], [3.46, 0.25, 7.73], [1.57, 2.45, 7.25], [2.19, 8.35, 5.86], [11.14, 10.19, 4.67], [9.66, 0.5, 7.78], [3.93, 9.11, 4.44], [7.59, 2.18, 11.55], [1.56, 10.4, 8.84], [3.36, 9.18, 7.76], [5.23, 10.43, 5.85], [11.52, 11.94, 2.25], [3.23, 1.61, 5.05], [9.56, 0.13, 4.5], [3.87, 2.95, 8.91], [11.98, 7.55, 1.09], [7.64, 7.8, 4.15], [7.02, 4.59, 6.48], [4.31, 5.81, 2.62], [8.83, 1.56, 2.14], [0.46, 4.82, 0.99], [10.13, 0.61, 11.79], [2.96, 3.43, 11.72], [0.88, 4.33, 3.96], [10.76, 6.19, 2.8], [9.97, 3.55, 0.37], [7.79, 5.18, 11.03], [8.81, 4.59, 2.92], [9.5, 6.39, 4.98], [4.85, 5.32, 10.57], [6.69, 3.46, 9.09], [1.5, 6.07, 5.67], [11.24, 9.08, 10.33], [0.43, 9.74, 6.72], [7.01, 8.21, 8.13], [8.29, 3.43, 4.91], [5.07, 5.92, 6.33], [4.88, 7.42, 8.15], [0.96, 9.43, 2.18], [1.75, 1.3, 9.86], [3.31, 9.65, 0.43], [3.19, 3.84, 3.33], [8.11, 6.0, 8.12], [5.44, 0.66, 5.07], [11.34, 5.52, 6.49], [3.23, 4.54, 6.31], [7.62, 10.25, 9.26], [10.96, 2.34, 8.5], [2.98, 6.4, 0.69], [0.58, 1.94, 0.5], [0.75, 11.15, 11.75], [10.83, 8.57, 8.07], [11.3, 7.77, 4.62], [7.38, 9.27, 6.07], [9.17, 10.16, 7.48], [5.24, 7.16, 4.36]]}}, "density": {"method": "It's an input.", "g_per_cm3": 2.16}, "pressure": {"method": "The static pressure at that density, in r²SCAN+rVV10 by our DFT code.", "known_error": "It was within 1.5 GPa of VASP's in 19 films. It depends on the quench, and isn't a prediction of a deposited film's stress.", "gpa": -0.7}, "thermal_conductivity": {"method": "Calculated by the harmonic theory of Allen and Feldman, in r²SCAN+rVV10 without spin, by our plane-wave PAW DFT code. That relaxed the cell's atoms again at its volume, to 0.003 eV/Å, and found its force constants by perturbation theory, at 500 eV and the k-point (¼, ¼, ¼). They were interpolated to 4×4×4 wavevectors. The long-ranged forces of the Born charges are left out in this cell, where the filled and empty levels at that k-point, which may be a defect's, lie within 0.5 eV, and the levels there are smeared by 0.05 eV. A mode's diffusivity sums its couplings to the others by the heat flux, and we gave that sum's delta function a Gaussian's standard deviation of 1.3 meV, which is four spacings of the lower half of the modes. The modes have Bose–Einstein statistics, and the structure is frozen at every temperature. Anharmonicity, the long free paths of sound waves, any electrons' heat and a film's interfaces are left out.", "known_error": "It failed its check, and can read far too low. For 17 films of silicon nitride, silicon and carbon at room temperature, it gave a median 0.7 of the measured value, and 0.4 to 1.0 for eight in ten. It told them apart no better than one constant does. Hydrogenated silicon came out at a third of the measured value, and a bulk diamond-like carbon at under a tenth. Three carbon films read 0.8 to 1.5 at room temperature, and 0.4 to 0.9 at 100 K.", "at_300_k_w_per_m_k": 0.684, "along_x_y_and_z_at_300_k_w_per_m_k": [0.695, 0.741, 0.617], "by_temperature_w_per_m_k": {"100 K": 0.358, "150 K": 0.498, "200 K": 0.587, "250 K": 0.645, "300 K": 0.684, "400 K": 0.732, "500 K": 0.758, "600 K": 0.773}, "notes_on_the_results": {"cautions": ["It had an imaginary mode of 76.6 cm⁻¹ at Γ, and was pushed along that and relaxed again."]}}, "run_times": ["r²SCAN+rVV10 relaxation, perturbation theory and Allen–Feldman sums in our DFT code (109 atoms): 1,559 s on 16 vCPUs (AMD EPYC)."]}